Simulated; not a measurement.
{"material": "amorphous SiO₂/largely crystalline HfO₂ with an oxide layer of 50% Ca and 50% U", "family": "dipole layers between amorphous silica and largely crystalline hafnia", "design": {"dopant": "U", "codopant": "Ca", "share": 50}, "added_cations_1e14_per_cm2": {"Ca": 3.63, "U": 3.63}, "method": "Learned potentials made this structure. NEP89 quenched the two films, and PET-MAD relaxed them, and then, with every mass set to 25 u, melted the middle of the stack at 5000 K, held it at 3200 K for 4.5 ps, cooled it to 1400 K in 9 ps and then to 100 K, and relaxed it. r²SCAN at 500 eV (PAW, Γ point, dipole correction) then relaxed it for up to 12 steps, towards 0.12 eV/Å. Atoms tagged 0 stayed where the potentials put them, and those tagged 2 moved as one body. The undoped stacks' and crystalline oxides' values were calculated beforehand in the DFT code, with the same PAW files. A threshold shift is the vacuum step of a blank, which is the same stack with a layer of HfO₂, less this stack's.", "check_against_measurements": "This method missed its check: for six elements, differences between mean shifts were 0.32 V off, where 0.25 was allowed and predicting no change gives 0.44. That supports a large change's direction, and not its size. The other quantities are unchecked. No measured shift was compared for Ca. No measured shift was compared for U.", "limits": "There is no silicon channel, gate metal or fixed charge, and the layer was put at the interface by hand. The potentials have no explicit long-range electrostatics. PET-MAD's energies favour large dipoles more than r²SCAN's do, so it probably exaggerates differences between layers. The slab's free faces can set its gap. The melt's height is fixed by an assumed volume for each oxide, which the added thickness mostly repeats.", "note": "This is one small glass. Its step scatters from glass to glass by 0.6 to 1.2 V, depending on the layer, so only the mean of many is a prediction. A state's shares are as the DFT code divides it among the atoms, and another division would give other shares.", "zero_of_the_shifts": "The blank only adds HfO₂ to HfO₂, which should shift nothing, yet its vacuum step lies 0.26 ± 0.05 V from that of the stack with no layer, for an unknown cause. So the zero of these shifts is unsure by about that much, and those from the blank were mostly more negative than the measured ones.", "threshold_shift_of_all_cells_V": {"mean": -0.321, "standard_error": 0.074, "cells": 124, "mean_from_the_stack_with_no_layer": -0.041}, "r2SCAN": {"vacuum_step_hafnia_less_silica_eV": -0.701, "slab_gap_eV": 1.257, "highest_filled_state_shares": {"Si": 0.0, "O": 0.94, "Hf": 0.05, "Ca": 0.0, "U": 0.0}, "lowest_empty_state_shares": {"Si": 0.0, "O": 0.1, "Hf": 0.0, "Ca": 0.0, "U": 0.9}, "threshold_shift_V": -0.695, "largest_force_left_eV_per_angstrom": 0.1, "dopants": {"Ca": {"effective_coordination_number": 4.51, "oxygen_bond_angstrom": 2.354, "share_of_its_oxygens_on_Si": 0.38, "share_of_its_oxygens_on_Hf": 0.62}, "U": {"effective_coordination_number": 4.41, "oxygen_bond_angstrom": 2.013, "share_of_its_oxygens_on_Si": 0.18, "share_of_its_oxygens_on_Hf": 0.47}}, "Si_O_Si_bridges": 41, "oxygens_on_one_Si": 14, "O_O_bonds": 0}, "structure_from_the_learned_potentials": {"cell_angstrom": [10.5, 10.5, 29.0], "elements": "Si O O Si O O O O O O O O O O Si O O O O Si O Si O Si O O O Si O O Si O Si Si O O O O O Si O O Si Si Si Si Si O O O O O O Si Si O O O Si Si Si Si O O O O O O Si Si O O O O Hf O O Hf Hf O O Hf O O O O O Hf Hf O O Hf Hf O O Hf O O O O O Hf O O O Hf Hf Hf O O Hf O O O Hf O O O O O O O O Hf O Hf Hf Hf Hf O O O O O O O O Hf Hf Hf Hf O O O O O O O Ca O O O U U O O O O O Ca U O O U O Ca O Ca", "tags": "100111110011010010000000101011011001100100010100000110010011110011111001221221222221111112221121211121212221121212221122112211212111221212221111111111111111111111111111", "positions_angstrom": [[4.516, 5.298, 9.404], [6.033, 1.217, 6.057], [3.886, 8.082, 8.373], [1.469, 6.041, 9.969], [1.421, 0.116, 11.878], [1.252, 5.93, 11.557], [10.296, 0.367, 9.564], [4.713, 3.887, 10.172], [4.447, 2.524, 7.783], [1.002, 2.716, 5.02], [2.478, 3.407, 11.897], [7.809, 2.064, 11.029], [8.086, 0.843, 7.743], [1.517, 7.638, 9.527], [3.244, 1.565, 8.313], [6.092, 9.52, 7.589], [4.024, 9.618, 12.521], [9.304, 9.105, 7.792], [6.905, 5.936, 5.785], [1.547, 9.244, 5.624], [5.449, 5.414, 8.036], [9.769, 4.477, 8.253], [0.288, 3.91, 7.152], [2.596, 6.413, 5.747], [9.326, 0.254, 12.09], [10.462, 9.365, 5.345], [7.934, 10.066, 9.987], [6.982, 0.121, 6.759], [3.951, 6.379, 12.865], [2.888, 5.412, 9.43], [2.14, 1.703, 5.635], [4.683, 2.147, 11.995], [5.342, 6.464, 11.999], [4.805, 9.402, 8.56], [7.857, 9.764, 5.691], [8.974, 3.44, 9.2], [6.01, 7.922, 12.191], [8.753, 5.523, 7.562], [1.642, 5.239, 5.149], [5.299, 1.478, 17.409], [5.622, 3.816, 5.884], [9.032, 7.354, 5.728], [8.516, 5.862, 5.998], [7.862, 0.441, 11.356], [4.952, 2.414, 6.233], [0.158, 0.712, 11.154], [9.152, 8.893, 6.156], [4.192, 6.049, 5.727], [2.104, 0.169, 5.083], [2.278, 7.878, 5.042], [9.487, 4.816, 5.137], [2.952, 1.944, 9.84], [7.892, 2.169, 13.747], [5.515, 5.344, 6.4], [2.284, 7.912, 8.124], [5.211, 9.478, 10.121], [2.138, 6.531, 7.302], [2.01, 1.713, 7.271], [8.957, 10.364, 8.762], [3.528, 5.523, 14.237], [9.05, 3.115, 10.792], [3.687, 2.898, 10.961], [3.814, 0.082, 8.151], [1.738, 9.137, 7.227], [0.226, 5.297, 9.277], [0.003, 2.378, 11.14], [5.086, 6.421, 10.406], [0.417, 1.047, 16.412], [5.392, 9.379, 11.747], [0.465, 4.179, 5.562], [3.65, 2.209, 5.285], [6.367, 5.277, 12.467], [7.352, 10.138, 23.914], [2.104, 3.127, 23.931], [6.69, 8.32, 19.731], [2.104, 10.131, 23.919], [4.547, 6.624, 23.98], [2.866, 8.71, 19.833], [5.976, 3.127, 22.439], [9.791, 3.131, 23.977], [7.351, 3.134, 23.907], [0.731, 10.132, 22.447], [9.793, 6.634, 23.971], [2.085, 10.066, 14.82], [4.674, 8.173, 19.2], [3.485, 10.424, 20.262], [10.043, 8.338, 17.701], [1.942, 4.907, 19.637], [4.972, 3.926, 18.877], [2.103, 6.634, 23.93], [4.547, 3.122, 23.975], [0.733, 3.133, 22.456], [7.794, 4.249, 16.865], [8.824, 4.08, 18.648], [10.116, 4.882, 22.162], [2.732, 1.715, 19.979], [2.14, 8.379, 21.967], [9.166, 2.84, 16.408], [9.326, 1.536, 19.213], [6.664, 0.797, 17.937], [7.388, 8.381, 21.962], [2.255, 0.027, 16.738], [10.114, 8.383, 22.156], [6.489, 5.23, 18.185], [2.143, 4.884, 21.974], [8.646, 8.382, 23.544], [3.396, 1.374, 23.552], [7.547, 0.981, 19.738], [8.619, 6.928, 19.865], [7.39, 4.889, 21.958], [10.493, 2.597, 18.094], [4.546, 10.124, 23.978], [6.145, 6.47, 20.419], [9.793, 10.132, 23.97], [8.643, 1.382, 23.541], [7.386, 1.382, 21.956], [1.8, 1.503, 18.259], [7.015, 8.114, 17.652], [10.115, 1.385, 22.157], [4.86, 1.375, 22.156], [1.013, 4.436, 17.904], [3.587, 6.444, 15.528], [4.865, 4.878, 22.164], [3.395, 8.374, 23.553], [3.605, 5.418, 18.558], [7.703, 5.162, 19.912], [8.643, 4.882, 23.544], [10.045, 8.402, 19.674], [5.977, 10.128, 22.445], [0.962, 3.123, 20.227], [4.188, 0.638, 16.59], [0.374, 2.454, 13.912], [2.14, 1.387, 21.968], [4.863, 8.376, 22.162], [4.477, 4.176, 14.186], [7.353, 6.633, 23.923], [6.126, 10.136, 20.416], [0.734, 6.632, 22.453], [5.982, 6.628, 22.45], [3.398, 4.875, 23.558], [0.789, 4.266, 12.638], [10.031, 5.092, 14.123], [6.436, 3.276, 20.196], [7.308, 7.448, 14.86], [4.442, 1.956, 18.728], [7.323, 4.562, 14.8], [6.576, 10.454, 12.165], [1.986, 5.024, 14.121], [0.718, 5.805, 16.011], [8.43, 9.602, 19.676], [9.182, 4.34, 11.83], [2.315, 8.949, 17.91], [6.062, 3.033, 13.555], [8.299, 5.966, 13.559], [8.605, 10.37, 15.429], [8.951, 7.208, 12.417], [5.33, 1.596, 14.447], [5.803, 3.039, 16.999], [9.994, 7.734, 15.072], [2.064, 8.646, 13.017], [9.642, 1.296, 14.802], [8.83, 5.917, 16.553], [0.842, 9.773, 20.32], [8.561, 8.07, 16.317], [1.1, 6.783, 20.164], [3.158, 1.02, 13.376], [3.487, 3.574, 20.242], [4.779, 6.989, 17.314]]}, "structure_after_r2SCAN": {"cell_angstrom": [10.5, 10.5, 29.0], "elements": "Si O O Si O O O O O O O O O O Si O O O O Si O Si O Si O O O Si O O Si O Si Si O O O O O Si O O Si Si Si Si Si O O O O O O Si Si O O O Si Si Si Si O O O O O O Si Si O O O O Hf O O Hf Hf O O Hf O O O O O Hf Hf O O Hf Hf O O Hf O O O O O Hf O O O Hf Hf Hf O O Hf O O O Hf O O O O O O O O Hf O Hf Hf Hf Hf O O O O O O O O Hf Hf Hf Hf O O O O O O O Ca O O O U U O O O O O Ca U O O U O Ca O Ca", "tags": "100111110011010010000000101011011001100100010100000110010011110011111001221221222221111112221121211121212221121212221122112211212111221212221111111111111111111111111111", "positions_angstrom": [[4.511, 5.288, 9.38], [6.033, 1.217, 6.057], [3.886, 8.082, 8.373], [1.486, 6.008, 9.958], [1.495, 0.12, 11.772], [1.308, 5.86, 11.543], [10.314, 0.381, 9.512], [4.758, 3.89, 10.152], [4.447, 2.524, 7.783], [1.002, 2.716, 5.02], [2.579, 3.342, 11.91], [7.843, 2.041, 11.032], [8.086, 0.843, 7.743], [1.542, 7.611, 9.538], [3.244, 1.565, 8.313], [6.092, 9.52, 7.589], [4.082, 9.616, 12.51], [9.304, 9.105, 7.792], [6.905, 5.936, 5.785], [1.547, 9.244, 5.624], [5.449, 5.414, 8.036], [9.769, 4.477, 8.253], [0.288, 3.91, 7.152], [2.596, 6.413, 5.747], [9.395, 0.235, 12.047], [10.462, 9.365, 5.345], [7.966, 10.044, 9.979], [6.982, 0.121, 6.759], [4.006, 6.32, 12.79], [2.883, 5.353, 9.39], [2.14, 1.703, 5.635], [4.798, 2.114, 11.912], [5.387, 6.442, 11.925], [4.805, 9.402, 8.56], [7.857, 9.764, 5.691], [8.976, 3.411, 9.168], [6.052, 7.894, 12.143], [8.753, 5.523, 7.562], [1.642, 5.239, 5.149], [5.444, 1.473, 17.131], [5.622, 3.816, 5.884], [9.032, 7.354, 5.728], [8.516, 5.862, 5.998], [7.91, 0.412, 11.347], [4.952, 2.414, 6.233], [0.209, 0.704, 11.091], [9.152, 8.893, 6.156], [4.192, 6.049, 5.727], [2.104, 0.169, 5.083], [2.278, 7.878, 5.042], [9.487, 4.816, 5.137], [2.968, 1.943, 9.836], [8.03, 2.13, 13.722], [5.515, 5.344, 6.4], [2.284, 7.912, 8.124], [5.236, 9.487, 10.113], [2.138, 6.531, 7.302], [2.01, 1.713, 7.271], [8.964, 10.365, 8.746], [3.591, 5.472, 14.157], [9.076, 3.095, 10.755], [3.758, 2.875, 10.928], [3.814, 0.082, 8.151], [1.738, 9.137, 7.227], [0.218, 5.29, 9.283], [0.043, 2.372, 11.092], [5.063, 6.439, 10.353], [0.408, 0.863, 16.326], [5.442, 9.362, 11.731], [0.465, 4.179, 5.562], [3.65, 2.209, 5.285], [6.438, 5.241, 12.322], [7.542, 10.16, 23.643], [2.294, 3.149, 23.66], [6.859, 8.341, 19.482], [2.294, 10.153, 23.648], [4.737, 6.646, 23.709], [3.04, 8.699, 19.599], [6.166, 3.149, 22.169], [9.981, 3.152, 23.706], [7.541, 3.156, 23.636], [0.921, 10.154, 22.176], [9.983, 6.656, 23.7], [2.101, 10.082, 14.666], [4.852, 8.195, 18.943], [3.65, 10.424, 19.984], [10.243, 8.193, 17.414], [2.146, 4.933, 19.397], [5.144, 3.917, 18.622], [2.293, 6.656, 23.659], [4.737, 3.144, 23.704], [0.923, 3.155, 22.185], [7.944, 4.25, 16.635], [9.003, 4.116, 18.387], [10.306, 4.903, 21.891], [2.91, 1.715, 19.709], [2.33, 8.401, 21.697], [9.349, 2.842, 16.187], [9.475, 1.586, 19.031], [6.813, 0.795, 17.652], [7.578, 8.403, 21.692], [2.363, 0.009, 16.574], [10.304, 8.405, 21.885], [6.656, 5.228, 17.928], [2.333, 4.906, 21.704], [8.836, 8.404, 23.274], [3.586, 1.396, 23.282], [7.686, 1.013, 19.464], [8.826, 6.932, 19.65], [7.58, 4.911, 21.687], [10.645, 2.647, 17.931], [4.736, 10.146, 23.707], [6.321, 6.48, 20.14], [9.983, 10.154, 23.699], [8.833, 1.404, 23.27], [7.576, 1.404, 21.685], [1.98, 1.568, 17.962], [7.159, 8.072, 17.415], [10.305, 1.407, 21.886], [5.05, 1.397, 21.885], [1.168, 4.486, 17.691], [3.549, 6.455, 15.406], [5.055, 4.9, 21.894], [3.585, 8.396, 23.282], [3.789, 5.422, 18.309], [7.879, 5.194, 19.665], [8.833, 4.903, 23.274], [10.211, 8.418, 19.403], [6.167, 10.15, 22.174], [1.136, 3.136, 19.954], [4.298, 0.648, 16.326], [0.534, 2.377, 13.831], [2.33, 1.408, 21.697], [5.053, 8.397, 21.891], [4.644, 4.202, 14.162], [7.543, 6.655, 23.653], [6.308, 10.155, 20.144], [0.924, 6.654, 22.182], [6.172, 6.65, 22.179], [3.588, 4.897, 23.287], [0.853, 4.169, 12.606], [10.149, 5.119, 14.004], [6.624, 3.279, 19.922], [7.386, 7.471, 14.657], [4.61, 1.946, 18.464], [7.444, 4.539, 14.58], [6.641, 10.412, 12.166], [2.09, 4.874, 14.067], [0.913, 5.89, 15.898], [8.604, 9.614, 19.306], [9.204, 4.318, 11.786], [2.474, 8.899, 17.668], [6.214, 3.09, 13.379], [8.439, 6.026, 13.42], [8.614, 10.344, 15.309], [8.98, 7.195, 12.169], [5.518, 1.682, 14.307], [5.961, 3.038, 16.744], [10.036, 7.764, 14.735], [2.093, 8.669, 12.891], [9.729, 1.243, 14.715], [8.922, 5.943, 16.252], [1.012, 9.792, 20.035], [8.686, 8.101, 16.092], [1.32, 6.817, 19.9], [3.236, 1.049, 13.323], [3.673, 3.566, 19.992], [4.923, 7.007, 17.078]]}, "run_times": ["melt and quench of 2 cells with the learned potential PET-MAD, 64 runs (168 atoms): 3,967 to 7,503 s each on 4 vCPUs (AMD EPYC).", "r²SCAN relaxation, 128 runs (168 atoms): 435 to 2,648 s each on 16 vCPUs (AMD EPYC, Intel Xeon).", "HSE06 single point, 4 runs (168 atoms): 721 to 2,052 s each on 16 vCPUs (AMD EPYC, Intel Xeon)."]}